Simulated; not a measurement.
{"formula": "NaTlN", "space_group": "C2/m", "property": "plasma frequency and Fermi velocity", "method": {"name": "r²SCAN", "program": "The DFT code and BoltzTraP2 26.3.1", "known_error": "In our tests on 28 metals, its plasma frequencies missed the measured ones by 13% in the median and were mostly too high, most of all in the magnets Fe and FeSn, at 1.7 and 2.6 times the measured."}, "notes": ["BoltzTraP2 interpolated the bands from 7031 irreducible k-points. The sums over the Fermi surface are at 300 K, without spin–orbit coupling. The plasma frequency is Drude's, unscreened. All electrons are taken to have one mean free path λ, which isn't calculated. Correlations that make electrons heavier are left out.", "The remaining notes are on the crystal's structure and ground state.", "r²SCAN makes azides too stable beside N₂. So an azide can seem stable though the real one would release energy by giving off N₂."], "structure": {"cell": {"a": 6.143, "b": 3.46, "c": 11.849, "beta": 90.08}, "sites": [["Na", "4i", 0.1697, 0, 0.3243], ["Tl", "4i", 0.1585, 0, 0.8908], ["N", "4i", 0.4999, 0, 0.5492]], "relaxed_in": "r²SCAN", "starting_structure": "a calculated one from the Alexandria database"}, "values": {"plasma_frequency_eV": 4.02, "rms_fermi_velocity_1e5_m_per_s": 6.59, "resistivity_times_mean_free_path_1e-16_ohm_m2": 22.5, "lowest_plasma_frequency_eV": 2.41, "highest_plasma_frequency_eV": 4.64, "resistivity_times_mean_free_path_along_best_axis_1e-16_ohm_m2": 18.4, "resistivity_times_mean_free_path_along_worst_axis_1e-16_ohm_m2": 40.0}, "ground_state": {"method": "r²SCAN", "program": "dft", "energy_above_hull_meV_per_atom": 45, "magnetic_order": "none"}, "notes_on_the_results": {"notes": ["The plasma frequency is 4.64 eV along b, 4.58 at 2° from a and 2.41 at 2° from the normal to the ab plane, with a root mean square of 4.02. On their own k-mesh, these sums have 0.30 states per eV and atom at the Fermi level.", "The resistivity times λ is 18.4 × 10⁻¹⁶ Ω m² at 2° from a, 18.5 along b and 40.0 at 2° from the normal to the ab plane, with a harmonic mean of 22.5.", "The remaining notes are on the crystal's structure and ground state.", "The crystal's relaxation began in space group P-1 with 6 atoms in the primitive cell, and ended within 0.03 Å of the higher symmetry of space group C2/m."]}, "run_times": {"this_property": ["r²SCAN single point with band energies, 8 runs (6 atoms, 396 k-points): from 14 s (bands at 320 k-points) to 49 s (bands at 3,515 k-points) on 16 vCPUs (Intel Xeon), summing to 3.2 min.", "BoltzTraP2, band interpolation and Boltzmann transport, 3 runs (6 atoms, 5 bands): from 6 s (287 irreducible k-points) to 37 s (2,458 irreducible k-points) on 4 vCPUs (AMD EPYC), summing to 53 s.", "BoltzTraP2, band interpolation and Boltzmann transport (6 atoms, 5 bands, 7,031 irreducible k-points): 1.8 min on 32 vCPUs (AMD EPYC).", "Together these used 1.9 vCPU-hours."]}}